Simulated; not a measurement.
{"formula": "Ba2RhSn2", "space_group": "C2/m", "property": "Mössbauer parameters", "of": {"nucleus": "119Sn"}, "method": {"name": "r²SCAN", "program": "dft", "known_error": "In our tests its isomer shifts missed 27 measured ones by 0.12 mm/s on average, and its splittings were typically a quarter off, and too large for tin(II)."}, "notes": ["The parameters are for atoms at rest. Velocities are for the γ ray of 23.87 keV. The splitting has the sign of eQVzz, for the excited level's tabulated quadrupole moment Q of −132 mb (Stone, IAEA, INDC(NDS)-0833, 2021). A site's number counts its element's sites in the structure's order.", "The isomer shift is against CaSnO₃ or SnO₂, from the density at the nucleus by a straight line that is fitted to the measured shifts of 27 sites. How well it ranks similar crystals hasn't been tested.", "Spin–orbit coupling is left out, which can move the gradients at and beside Sn. In our tests it moved some heavy elements' by next to nothing, and Bi's in Bi₂Se₃ by over half."], "values": {"sites": {"Sn1": {"isomer_shift_mm_per_s": 1.97, "quadrupole_splitting_mm_per_s": 0.72, "Vzz_1e21_V_per_m2": -7.97, "asymmetry": 0.78, "Vzz_axis": "along b"}, "Sn2": {"isomer_shift_mm_per_s": 2.0, "quadrupole_splitting_mm_per_s": -1.28, "Vzz_1e21_V_per_m2": 15.4, "asymmetry": 0.07, "Vzz_axis": "along c"}}, "mean_isomer_shift_mm_per_s": 1.99}, "structure": {"cell": {"a": 12.444, "b": 4.815, "c": 11.955, "beta": 116.6}, "sites": [["Ba", "4i", 0.0139, 0, 0.1619], ["Ba", "4i", 0.1887, 0, 0.6094], ["Rh", "4i", 0.2926, 0, 0.1589], ["Sn", "4i", 0.3008, 0, 0.9371], ["Sn", "4i", 0.4961, 0, 0.6268]], "relaxed_in": "r²SCAN", "starting_structure": "a calculated one from the Open Quantum Materials Database"}, "ground_state": {"method": "r²SCAN", "program": "dft", "energy_above_hull_meV_per_atom": 73, "magnetic_order": "none"}, "notes_on_the_results": {"notes": ["By Löwdin's projections, Sn1's valence shell holds 1.40 s and 2.66 p electrons, of which the p orbital along the axis of Vzz holds 0.91 electrons, and the two across it 0.87 each on average; Sn2's valence shell holds 1.37 s and 2.93 p electrons, of which the p orbital along the axis of Vzz holds 0.83 electrons, and the two across it 1.05 each on average. These counts move charge from anions to cations, so they compare only between sites with like neighbours, and to about 0.03 electron. In our tests such counts followed large changes of a gradient, but not always those of about 10%. In a few test crystals an s electron was worth about +3.6 mm/s of shift, and a p electron −0.4."]}, "run_times": {"this_property": ["r²SCAN single point with electric field gradients, 2 runs (10 atoms): 24 s (588 k-points) and 46 s (1,512 k-points) on 16 vCPUs (AMD EPYC).", "r²SCAN single point (10 atoms, 288 k-points): 17 s on 16 vCPUs (AMD EPYC).", "Together these used 23 vCPU-minutes."]}}